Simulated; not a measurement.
{"formula": "LiTl2LaCl6", "space_group": "P2_1/c", "property": "electric field gradients and quadrupole couplings", "method": {"name": "r²SCAN+rVV10", "program": "dft", "known_error": "In our tests on 74 crystals, 83 quadrupole couplings of various elements lay typically 10% from the measured ones, and within 25% four times in five, though small ones can be far off."}, "notes": ["The gradients are for atoms at rest. Vzz is the tensor's principal value of largest size. A coupling is the size of eQVzz/h, for the isotope's tabulated quadrupole moment Q (Stone, IAEA, INDC(NDS)-0833, 2021). A site's number counts its element's sites in the structure's order.", "Spin–orbit coupling is left out, which can move the gradients at and beside Tl. In our tests it moved some heavy elements' by next to nothing, and Bi's in Bi₂Se₃ by over half.", "We haven't compared a gradient at Tl with measurement, so the known error doesn't cover it.", "The remaining notes are on the crystal's structure and ground state.", "Without spin–orbit coupling, the gap in r²SCAN+rVV10 of a halide of Tl or Pb is typically about 10% too narrow.", "With spin–orbit coupling a gap in r²SCAN+rVV10 is usually too narrow, so it needn't be nearer the real one than the gap without."], "structure": {"cell": {"a": 7.182, "b": 7.46, "c": 12.557, "beta": 124.43}, "sites": [["Li", "2a", 0, 0, 0], ["Tl", "4e", 0.2295, 0.0642, 0.7478], ["La", "2d", 0.5, 0, 0.5], ["Cl", "4e", 0.1445, 0.2084, 0.4588], ["Cl", "4e", 0.2521, 0.6911, 0.4589], ["Cl", "4e", 0.3219, 0.0126, 0.2384]], "relaxed_in": "r²SCAN+rVV10", "starting_structure": "a calculated one from the Alexandria database"}, "values": {"sites": {"Li": {"Vzz_1e21_V_per_m2": -0.012, "asymmetry": 0.34, "isotope": "7Li", "quadrupole_coupling_size_MHz": 0.011, "highest_NQR_line_MHz": 0.006}, "Tl": {"Vzz_1e21_V_per_m2": -3.69, "asymmetry": 0.53}, "La": {"Vzz_1e21_V_per_m2": -0.96, "asymmetry": 0.36, "isotope": "139La", "quadrupole_coupling_size_MHz": 4.78, "highest_NQR_line_MHz": 1.01}, "Cl1": {"Vzz_1e21_V_per_m2": 1.61, "asymmetry": 0.42, "Vzz_axis": "towards a neighbouring Li", "isotope": "35Cl", "quadrupole_coupling_size_MHz": 3.18, "highest_NQR_line_MHz": 1.64}, "Cl2": {"Vzz_1e21_V_per_m2": 1.83, "asymmetry": 0.36, "Vzz_axis": "towards a neighbouring La", "isotope": "35Cl", "quadrupole_coupling_size_MHz": 3.62, "highest_NQR_line_MHz": 1.85}, "Cl3": {"Vzz_1e21_V_per_m2": -1.8, "asymmetry": 0.68, "Vzz_axis": "at 84° to its shortest bond (to Li)", "isotope": "35Cl", "quadrupole_coupling_size_MHz": 3.56, "highest_NQR_line_MHz": 1.92}}}, "ground_state": {"method": "r²SCAN+rVV10", "program": "dft", "energy_above_hull_meV_per_atom": 58, "magnetic_order": "none"}, "notes_on_the_results": {"notes": ["By Löwdin's projections, Cl1's p orbital along the axis of Vzz holds 1.81 electrons, and the two across it 1.84 each on average; Cl2's p orbital along the axis of Vzz holds 1.80 electrons, and the two across it 1.85 each on average; Cl3's p orbital along the axis of Vzz holds 1.86 electrons, and the two across it 1.82 each on average. These counts move charge from anions to cations, so they compare only between sites with like neighbours, and to about 0.03 electron. In our tests an imbalance of under 0.2 electron followed the gradient poorly."]}, "run_times": {"this_property": ["r²SCAN+rVV10 single point with electric field gradients (20 atoms, 72 k-points): 17 s on 16 vCPUs (Intel Xeon).", "r²SCAN+rVV10 single point (20 atoms, 72 k-points): 61 s on 16 vCPUs (Intel Xeon).", "Together these used 21 vCPU-minutes."]}}